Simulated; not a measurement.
{"formula": "HfZrTiIn", "space_group": "P4/nmm", "property": "Bader charges", "method": {"name": "r²SCAN, with Bader's analysis of the density", "program": "our DFT code", "known_error": "In our tests on over 100 crystals, our DFT code's and VASP's mean charges of an element differed by 0.01 e in the median, and by about 0.3 e at most, in perchlorates, where our DFT code's match a calculation with all the electrons."}, "notes": ["A Bader charge is not an oxidation state: in a salt it's usually smaller, and in an alloy it also counts how the atoms share the space.", "Our own script averages the atoms' charges, and gives any maximum of the density on a bond between two like atoms of a non-metal or metalloid to those atoms.", "Electrons between the atoms, as in an electride, count as an atom's unless the density has a maximum there.", "The values leave out spin–orbit coupling."], "caution": "The crystal's structure or ground state is in some doubt; see the notes after the results.", "structure": {"origin_choice": 2, "cell": {"a": 4.267, "c": 9.195}, "sites": [["Hf", "2a", 0.75, 0.25, 0], ["Zr", "2c", 0.25, 0.25, 0.2565], ["Ti", "2b", 0.75, 0.25, 0.5], ["In", "2c", 0.25, 0.25, 0.7379]], "relaxed_in": "r²SCAN", "starting_structure": "a calculated one from the Alexandria database"}, "values": {"mean_charges_e": {"Hf": 0.28, "Zr": 0.54, "Ti": 0.55, "In": -1.37}, "mean_basin_volumes_Å3": {"Hf": 20.9, "Zr": 19.6, "Ti": 16.1, "In": 27.2}}, "ground_state": {"method": "r²SCAN", "program": "our DFT code", "energy_above_hull_meV_per_atom": 52, "magnetic_order": "antiferromagnetic"}, "notes_on_the_results": {"notes": ["The remaining notes are on the crystal's structure and ground state.", "DFT often gives a metal weak moments that the real one lacks, so this one's may not be real.", "In its magnetic order, a distortion strains the crystal by up to 0.3% and shifts atoms by up to 0.01 Å, which is averaged out in the structure that is given."]}, "run_times": {"this_property": ["Our DFT code, r²SCAN single point with Bader charges (16 atoms, 256 k-points, spin-polarised): 99 s on 16 vCPUs (AMD EPYC)."]}}